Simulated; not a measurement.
{"formula": "YBiSe3", "space_group": "P2_1/m", "property": "point defect", "of": {"defect": "interstitial H"}, "method": {"name": "r²SCAN+rVV10 supercell at one k-point, searched from several starting structures in PBEsol, corrected for its size, and set against HSE06's band edges", "program": "VASP 6.6.1, with our DFT code for the band edges and the permittivity, and pydefect 0.10.1 for the correction", "known_error": "Hydrogen's levels were 0.07 eV from measured ones on average in eight semiconductors; formation energies were 0.5 eV off for Schottky and Frenkel pairs, nearly all in halides, and a like calculation of neutral oxygen vacancies was 0.8 eV off."}, "notes": ["Charges from +1 to −1 were calculated, in a supercell of 50 atoms whose images lie 10.9 Å apart. There, at one mean-value k-point, away from Γ, VASP relaxed eleven defect structures with PBEsol, and then, with r²SCAN+rVV10, the best at each charge that the defect held. A relaxation stops, often at its first step in the second functional, once it is predicted to gain under 4 meV more in the first or 8 meV in the second, and that gain is counted. One that runs out of steps may have up to 50 meV left. The size correction (after Kumagai and Oba) uses a static permittivity of 12 to 38 by axis.", "H₂ is taken as no richer than at 1000 K and 1 bar, and all else is at 0 K.", "Only its likeliest places were calculated, so a lower one may have been missed. Only the nearest neighbours are listed, so longer bonds may be left out.", "The remaining notes are on the crystal's structure and ground state.", "Without spin–orbit coupling, the gap in r²SCAN+rVV10 of a compound of Pb, Bi or Po can be far wider than the real one, as it is in PbTe and Bi₂Te₃.", "With spin–orbit coupling a gap in r²SCAN+rVV10 is usually too narrow, so it needn't be nearer the real one than the gap without."], "values": {"host_band_gap_eV": 1.92, "stable_charges": [1, -1], "transition_levels": [{"charges": "+1/-1", "above_valence_band_eV": 1.25, "below_conduction_band_eV": 0.67}], "formation_energy_with_fermi_level_at_valence_band_top_eV": {"+1": 0.49, "-1": 2.99}, "formation_energy_with_fermi_level_in_mid_gap_eV": 1.45, "growth_for_these_energies": {"favours_the_defect": "most", "chemical_potentials_from_elements_at_0_K_eV": {"H": -0.71}, "in_equilibrium_with": ["H₂ gas at 1000 K and 1 bar"]}}, "structure": {"cell": {"a": 7.117, "b": 4.118, "c": 10.389, "beta": 100.81}, "sites": [["Y", "2e", 0.235, 0.25, 0.4784], ["Bi", "2e", 0.3505, 0.25, 0.8555], ["Se", "2e", 0.5559, 0.25, 0.3531], ["Se", "2e", 0.748, 0.25, -0.0154], ["Se", "2e", 0.9761, 0.25, 0.6638]], "relaxed_in": "r²SCAN+rVV10", "starting_structure": "a calculated one from the Alexandria database"}, "ground_state": {"method": "r²SCAN+rVV10", "program": "our DFT code", "energy_above_hull_meV_per_atom": 36, "magnetic_order": "none"}, "notes_on_the_results": {"notes": ["Aligned by the mean electrostatic potential, HSE06's valence-band top lies 0.17 eV below r²SCAN+rVV10's, and its conduction-band bottom 0.11 eV above r²SCAN+rVV10's, whose gap is 1.64 eV with the supercell's settings. These values leave out spin–orbit coupling, which narrows the ground state's gap by 0.78 eV. Unless it is said below, a deep level stays put while those edges move, so its depth changes by that edge's shift.", "The level (+1/−1) takes more than one electron at once (negative U), and there the charge 0 lies 0.66 eV higher by a hydrogen-like estimate.", "At a charge of +1, it has 1 Se at 1.52 Å. At a charge of −1, it has 3 Y at 2.17 to 2.20 Å and 1 Se at 2.56 Å."]}, "run_times": {"this_property": ["Our DFT code, r²SCAN single point, 2 runs (10 atoms): 10 s (36 k-points) and 18 s (144 k-points) on 4 vCPUs (AMD EPYC).", "Our DFT code, r²SCAN single point with band energies (10 atoms, 36 k-points, bands at 89 k-points): 8 s on 16 vCPUs (AMD EPYC).", "Our DFT code, r²SCAN single point with band energies, 2 runs (10 atoms, 36 k-points): 14 s (bands at 19 k-points) and 16 s (bands at 41 k-points) on 4 vCPUs (AMD EPYC).", "Our DFT code, HSE06 single point with band energies (10 atoms, 36 k-points, bands at 5 k-points): 2.4 min on 16 vCPUs (AMD EPYC).", "Our DFT code, r²SCAN single point with band energies (10 atoms, 72 k-points, bands at 4 k-points): 16 s on 4 vCPUs (AMD EPYC).", "Our DFT code, r²SCAN DFPT Γ-point phonons, permittivity and Born charges with their ground state (10 atoms, 48 k-points, further k-points of its own for the field's response): 1.7 min on 16 vCPUs (AMD EPYC).", "pydefect, finite-size charge corrections, 11 runs: 2 to 4 s each on 4 vCPUs, summing to 33 s.", "Its runs, timed or not, include those on the perfect crystal, and any on an element, but not those behind its hull of competing phases."]}}